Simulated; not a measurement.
{"formula": "CeZn11", "space_group": "I4_1/amd", "property": "magnetic moments under pressure", "method": {"name": "r²SCAN, from cells of slightly less and more volume with the shape and atoms relaxed, at 0 K", "program": "dft", "known_error": "In our tests of r²SCAN on three strongly magnetic metals, the net moment's fall with pressure was within 12% of the measured one in two of them, but three times too small in YFe₂, and in 29 crystals whose d ln m/d ln V was 1 or more, another meta-GGA found no magnetic order in half, and typically differed by a factor of two in the rest."}, "notes": ["The remaining notes are on the crystal's structure and ground state.", "r²SCAN leaves the 4f electron of trivalent Ce at the Fermi level, which can make an insulator a metal. A partly filled 4f shell has several states in r²SCAN, and a calculation can end in one that is up to 0.1 eV per atom above the lowest.", "r²SCAN can give a metal moments that are too large, or that the real one lacks, and can choose the wrong order."], "caution": "Some of these results are doubtful; see the notes after them.", "structure": {"origin_choice": 2, "cell": {"a": 10.504, "c": 6.777}, "sites": [["Ce", "4a", 0, 0.75, 0.125], ["Zn", "4b", 0, 0.25, 0.375], ["Zn", "8d", 0, 0, 0.5], ["Zn", "32i", 0.1223, 0.0445, 0.1786]], "relaxed_in": "r²SCAN", "starting_structure": "a measured one from the Crystallography Open Database"}, "values": {"log_moment_slope_with_log_volume": 0.48, "hydrostatic_bulk_modulus_GPa": 91.6}, "ground_state": {"method": "r²SCAN", "program": "dft", "energy_above_hull_meV_per_atom": 0, "magnetic_order": "antiferromagnetic"}, "notes_on_the_results": {"notes": ["With 2% less and more volume (steps of 0.02 in ln V), and the shape and atoms relaxed, in the same magnetic order, the pressure changes by +1.92 and −1.74 GPa, which is a bulk modulus of 91.6 GPa. Each 1% of volume changes a by 0.33% and c by 0.34%.", "The integral of the spin density's size, which is 0.10 μB per atom, changes by −0.97% when squeezed and by +0.94% when stretched, so d ln m/d ln V is 0.48.", "Its elastic constants didn't settle whether the structure is mechanically stable, and these results are for it with its symmetry kept.", "The remaining notes are on the crystal's structure and ground state.", "Learned potentials relaxed some other structures of this formula and put them higher, and DFT didn't calculate them, so one may still be lower."]}, "run_times": {"this_property": ["r²SCAN relaxation in a fixed cell, 6 runs (48 atoms, 128 k-points, spin-polarised): from 22 min (3 steps) to 35 min (4 steps) on 16 vCPUs (AMD EPYC), summing to 2.6 h.", "r²SCAN relaxation in a fixed cell (48 atoms, 128 k-points, spin-polarised, 2 steps): 48 min on 32 vCPUs (AMD EPYC).", "r²SCAN relaxation in a fixed cell, with its SCF unconverged (48 atoms, 128 k-points, spin-polarised): 21 min on 16 vCPUs (AMD EPYC).", "Together these used 73 vCPU-hours."]}}